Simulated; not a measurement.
{"material": "Cu(111) on Ni₂B(112) (CuAl₂ structure)", "family": "metal films on borides", "design": {"metal": "Cu(111)", "substrate": "Ni2B(112)"}, "interface": "Cu(111) on Ni₂B(112) (CuAl₂ structure)", "metal_structure": "fcc", "model": "A clean film on a clean face, at 0 K. It is strained to a common cell with at least six of its atoms to a layer, and never to a smaller one or a multiple of that, even where the two lattices match, so it usually meets the face at many different sites. The work of adhesion is the work to part them, or twice the metal's surface energy if that is less. The contact angle follows from it by the Young–Dupré equation.", "method": "r²SCAN+rVV10 with PAW at 450 eV, in the DFT code. The learned potential PET-MAD searched for the face's reconstruction and the film's placing, and DFT relaxed the lowest that it found, with the ceramic's lower half held and the film's outer layers rigid. There is no dipole correction. Each material's crystal and surface energy, and an insulator's band edges, were calculated once beforehand, and aren't among this design's timed runs.", "check_against_measurements": {"summary": "The work of adhesion was compared with published wetting, mostly read at second hand (Samsonov 1973, Passerone 2006 and 2007, and others). Nearly all is of liquid drops, whose works were divided by 0.78, the median ratio of the liquids' measured tensions to the calculated surface energies. On 18 pairs, changes were 1.21 J/m² off, against 1.36 for predicting none. All 18 were calculated to wet fully, though 13 were measured at over 90°, perhaps on oxidised faces. Each value is then twice the metal's surface energy, whatever the substrate. With one disputed pair, Cu on TiB₂, the method is no better than predicting no change. The height is unchecked. Those pairs are all on TiB₂, ZrB₂ and HfB₂, so the other borides are unchecked, as are films of Sb, Bi and compounds.", "properties": {"work of adhesion": {"bar": "missed, with an error in a change of 1.21 J/m² where at most 0.45 was allowed, and 55% of signs right where 80% were needed", "least_change_taken_as_resolved": "1.3 J/m²"}}}, "known_limit": "The work to part is the strained film's, while the metal's surface energy is the unstrained one. The contact angle, the cap on the work of adhesion and any interface energy therefore mix the two, and may be biased where the strain changes the film's area by over 5%, as it does in this cell. The size of that bias wasn't calculated.", "caution": "Some of these results are doubtful; see the notes after them.", "work_of_adhesion_J_per_m2": 3.61, "work_to_part_J_per_m2": 3.61, "work_to_part_before_sides_relax_J_per_m2": 4.34, "work_to_part_by_PET_MAD_J_per_m2": 2.97, "given_back_as_sides_relax_J_per_m2": {"film": 0.61, "ceramic": 0.12}, "contact_angle_degrees": 19, "metal_surface_energy_J_per_m2": 1.85, "ceramic_surface_energy_mean_of_both_faces_J_per_m2": 2.88, "first_layer_above_highest_ceramic_atom_angstrom": 1.26, "first_layer_to_nearest_ceramic_atom": {"Cu–Ni": {"least_angstrom": 2.27, "mean_angstrom": 2.39, "film_atoms": 14, "film_atoms_near_the_least": 14, "near_means_within_angstrom": 0.35}, "Cu–B": {"least_angstrom": 2.13, "mean_angstrom": 2.46, "film_atoms": 14, "film_atoms_near_the_least": 10, "near_means_within_angstrom": 0.35}}, "in_the_top_angstrom_of_a_cell_of_the_bare_face": "3 Ni and 2 B", "area_angstrom2": 84.8, "film_principal_strains": [0.0563, 0.0442], "angle_as_laid_between_film_shortest_in_plane_bond_and_face_shortest_repeat_degrees": 10.8, "k_mesh": [4, 2, 1], "crystals": ["Ni₂B is indexed in I4/mcm, with a = 4.919 Å, c = 4.199 Å, as DFT relaxed it. It started from the Crystallography Open Database's entry 1511265, which PET-MAD relaxed first."], "structure_relaxed_by_PET_MAD": {"cell_angstrom": [[-6.957, 0.0, 0.0], [0.0, -12.189, 0.0], [0.0, 0.0, 26.781]], "elements": ["Ni", "Ni", "Ni", "Ni", "Ni", "Ni", "B", "B", "B", "Ni", "Ni", "Ni", "B", "B", "B", "Ni", "Ni", "Ni", "Ni", "Ni", "Ni", "Ni", "Ni", "Ni", "Ni", "Ni", "Ni", "B", "B", "B", "B", "B", "B", "Ni", "Ni", "Ni", "Ni", "Ni", "Ni", "Ni", "Ni", "Ni", "Ni", "Ni", "Ni", "B", "B", "B", "B", "B", "B", "Ni", "Ni", "Ni", "Ni", "Ni", "Ni", "Ni", "Ni", "Ni", "Ni", "Ni", "Ni", "B", "B", "B", "B", "B", "B", "Ni", "Ni", "Ni", "Ni", "Ni", "Ni", "Ni", "Ni", "Ni", "B", "B", "B", "Ni", "Ni", "Ni", "B", "B", "B", "Ni", "Ni", "Ni", "Cu", "Cu", "Cu", "Cu", "Cu", "Cu", "Cu", "Cu", "Cu", "Cu", "Cu", "Cu", "Cu", "Cu", "Cu", "Cu", "Cu", "Cu", "Cu", "Cu", "Cu", "Cu", "Cu", "Cu", "Cu", "Cu", "Cu", "Cu", "Cu", "Cu", "Cu", "Cu", "Cu", "Cu", "Cu", "Cu", "Cu", "Cu", "Cu", "Cu", "Cu", "Cu", "Cu", "Cu", "Cu", "Cu", "Cu", "Cu", "Cu", "Cu", "Cu", "Cu", "Cu", "Cu", "Cu", "Cu"], "positions_angstrom": [[-1.74, -7.44, 5.5], [-1.74, -3.377, 5.5], [-1.74, -11.503, 5.5], [-4.0, -4.5, 6.013], [-4.0, -0.437, 6.013], [-4.0, -8.563, 6.013], [-3.392, -6.485, 6.047], [-3.392, -2.422, 6.047], [-3.392, -10.548, 6.047], [-6.436, -4.5, 6.013], [-6.436, -0.437, 6.013], [-6.436, -8.563, 6.013], [-0.087, -6.485, 6.047], [-0.087, -2.422, 6.047], [-0.087, -10.548, 6.047], [-1.74, -5.398, 6.594], [-1.74, -1.335, 6.594], [-1.74, -9.461, 6.594], [-5.218, -6.487, 6.922], [-5.218, -2.424, 6.922], [-5.218, -10.55, 6.922], [-0.566, -7.452, 7.808], [-0.566, -3.39, 7.808], [-0.566, -11.515, 7.808], [-2.913, -7.452, 7.808], [-2.913, -3.39, 7.808], [-2.913, -11.515, 7.808], [-6.936, -5.427, 7.744], [-6.936, -1.365, 7.744], [-6.936, -9.49, 7.744], [-3.5, -5.427, 7.745], [-3.5, -1.364, 7.745], [-3.5, -9.49, 7.745], [-5.218, -4.402, 8.351], [-5.218, -0.339, 8.351], [-5.218, -8.464, 8.351], [-1.739, -5.355, 8.962], [-1.739, -1.292, 8.962], [-1.739, -9.418, 8.962], [-4.044, -6.359, 9.569], [-4.044, -2.297, 9.569], [-4.044, -10.422, 9.569], [-6.39, -6.36, 9.569], [-6.39, -2.297, 9.569], [-6.39, -10.422, 9.569], [-3.478, -4.328, 9.569], [-3.478, -0.265, 9.569], [-3.478, -8.391, 9.569], [0.0, -4.328, 9.569], [0.0, -0.265, 9.569], [0.0, -8.391, 9.569], [-1.744, -7.362, 10.172], [-1.725, -3.302, 10.181], [-1.74, -11.425, 10.194], [-5.214, -4.285, 10.775], [-5.201, -0.14, 10.79], [-5.223, -8.306, 10.79], [-0.542, -5.267, 11.382], [-0.551, -1.184, 11.344], [-0.567, -9.344, 11.359], [-2.914, -5.268, 11.332], [-2.908, -1.184, 11.359], [-2.922, -9.32, 11.37], [-6.968, -7.3, 11.383], [-6.919, -3.223, 11.417], [-6.919, -11.328, 11.429], [-3.523, -7.275, 11.412], [-3.479, -3.231, 11.391], [-3.491, -11.322, 11.452], [-5.295, -6.232, 12.217], [-5.182, -2.193, 12.008], [-5.196, -10.282, 12.223], [-1.777, -7.371, 12.55], [-1.73, -3.193, 12.561], [-1.717, -11.306, 12.582], [-4.027, -4.177, 13.164], [-3.943, -0.093, 13.242], [-4.087, -8.207, 13.18], [-3.466, -6.242, 13.091], [-3.349, -2.128, 13.188], [-3.398, -10.201, 13.197], [-6.452, -4.14, 13.262], [-6.36, -0.117, 13.168], [-6.514, -8.208, 13.179], [-0.101, -6.23, 13.284], [0.018, -2.134, 13.127], [-0.028, -10.268, 13.206], [-1.798, -5.268, 13.555], [-1.616, -1.139, 13.688], [-1.691, -9.359, 13.91], [-5.602, -6.822, 14.966], [-10.279, -5.944, 15.25], [-7.473, -4.998, 15.438], [-5.548, -9.672, 14.875], [-3.444, -8.471, 15.408], [-8.116, -7.32, 15.052], [-7.531, -11.274, 15.065], [-5.257, -12.1, 15.345], [-9.999, -10.953, 15.166], [-7.305, -14.725, 15.231], [-5.077, -14.305, 14.414], [-10.029, -13.349, 15.446], [-5.156, -16.472, 15.38], [-9.622, -15.659, 15.086], [-7.254, -6.547, 17.251], [-4.832, -5.701, 17.255], [-9.289, -4.712, 17.218], [-7.96, -9.178, 16.792], [-5.354, -8.239, 17.105], [-9.69, -7.273, 17.289], [-8.455, -11.74, 17.215], [-5.978, -10.732, 17.206], [-10.374, -9.926, 17.312], [-8.757, -14.349, 17.234], [-6.371, -13.365, 17.166], [-3.949, -12.406, 17.354], [-6.712, -15.965, 17.309], [-4.278, -15.017, 17.14], [-8.833, -6.141, 19.225], [-6.349, -5.271, 19.225], [-3.864, -4.4, 19.225], [-9.33, -8.753, 19.225], [-6.846, -7.883, 19.225], [-4.361, -7.012, 19.225], [-9.827, -11.365, 19.225], [-7.342, -10.494, 19.225], [-4.858, -9.624, 19.225], [-10.324, -13.977, 19.225], [-7.839, -13.106, 19.225], [-5.355, -12.236, 19.225], [-8.336, -15.718, 19.225], [-5.852, -14.848, 19.225], [-5.852, -6.722, 21.281], [-10.324, -5.851, 21.281], [-7.839, -4.981, 21.281], [-6.349, -9.334, 21.281], [-3.864, -8.463, 21.281], [-8.336, -7.592, 21.281], [-6.846, -11.946, 21.281], [-4.361, -11.075, 21.281], [-8.833, -10.204, 21.281], [-7.342, -14.557, 21.281], [-4.858, -13.687, 21.281], [-9.33, -12.816, 21.281], [-5.355, -16.299, 21.281], [-9.827, -15.428, 21.281]]}, "structure_relaxed_by_DFT": {"cell_angstrom": [[-6.957, 0.0, 0.0], [0.0, -12.189, 0.0], [0.0, 0.0, 26.781]], "elements": ["Ni", "Ni", "Ni", "Ni", "Ni", "Ni", "B", "B", "B", "Ni", "Ni", "Ni", "B", "B", "B", "Ni", "Ni", "Ni", "Ni", "Ni", "Ni", "Ni", "Ni", "Ni", "Ni", "Ni", "Ni", "B", "B", "B", "B", "B", "B", "Ni", "Ni", "Ni", "Ni", "Ni", "Ni", "Ni", "Ni", "Ni", "Ni", "Ni", "Ni", "B", "B", "B", "B", "B", "B", "Ni", "Ni", "Ni", "Ni", "Ni", "Ni", "Ni", "Ni", "Ni", "Ni", "Ni", "Ni", "B", "B", "B", "B", "B", "B", "Ni", "Ni", "Ni", "Ni", "Ni", "Ni", "Ni", "Ni", "Ni", "B", "B", "B", "Ni", "Ni", "Ni", "B", "B", "B", "Ni", "Ni", "Ni", "Cu", "Cu", "Cu", "Cu", "Cu", "Cu", "Cu", "Cu", "Cu", "Cu", "Cu", "Cu", "Cu", "Cu", "Cu", "Cu", "Cu", "Cu", "Cu", "Cu", "Cu", "Cu", "Cu", "Cu", "Cu", "Cu", "Cu", "Cu", "Cu", "Cu", "Cu", "Cu", "Cu", "Cu", "Cu", "Cu", "Cu", "Cu", "Cu", "Cu", "Cu", "Cu", "Cu", "Cu", "Cu", "Cu", "Cu", "Cu", "Cu", "Cu", "Cu", "Cu", "Cu", "Cu", "Cu", "Cu"], "positions_angstrom": [[-1.74, -7.44, 5.5], [-1.74, -3.377, 5.5], [-1.74, -11.503, 5.5], [-4.0, -4.5, 6.013], [-4.0, -0.437, 6.013], [-4.0, -8.563, 6.013], [-3.392, -6.485, 6.047], [-3.392, -2.422, 6.047], [-3.392, -10.548, 6.047], [-6.436, -4.5, 6.013], [-6.436, -0.437, 6.013], [-6.436, -8.563, 6.013], [-0.087, -6.485, 6.047], [-0.087, -2.422, 6.047], [-0.087, -10.548, 6.047], [-1.74, -5.398, 6.594], [-1.74, -1.335, 6.594], [-1.74, -9.461, 6.594], [-5.218, -6.487, 6.922], [-5.218, -2.424, 6.922], [-5.218, -10.55, 6.922], [-0.566, -7.452, 7.808], [-0.566, -3.39, 7.808], [-0.566, -11.515, 7.808], [-2.913, -7.452, 7.808], [-2.913, -3.39, 7.808], [-2.913, -11.515, 7.808], [-6.936, -5.427, 7.744], [-6.936, -1.365, 7.744], [-6.936, -9.49, 7.744], [-3.5, -5.427, 7.745], [-3.5, -1.364, 7.745], [-3.5, -9.49, 7.745], [-5.218, -4.402, 8.351], [-5.218, -0.339, 8.351], [-5.218, -8.464, 8.351], [-1.739, -5.355, 8.962], [-1.739, -1.292, 8.962], [-1.739, -9.418, 8.962], [-4.044, -6.359, 9.569], [-4.044, -2.297, 9.569], [-4.044, -10.422, 9.569], [-6.39, -6.36, 9.569], [-6.39, -2.297, 9.569], [-6.39, -10.422, 9.569], [-3.478, -4.328, 9.569], [-3.478, -0.265, 9.569], [-3.478, -8.391, 9.569], [0.0, -4.328, 9.569], [0.0, -0.265, 9.569], [0.0, -8.391, 9.569], [-1.744, -7.365, 10.163], [-1.728, -3.303, 10.178], [-1.741, -11.428, 10.183], [-5.22, -4.291, 10.765], [-5.203, -0.159, 10.772], [-5.227, -8.317, 10.776], [-0.548, -5.277, 11.37], [-0.554, -1.194, 11.335], [-0.574, -9.353, 11.348], [-2.911, -5.272, 11.315], [-2.902, -1.197, 11.35], [-2.92, -9.333, 11.363], [-6.972, -7.312, 11.354], [-6.927, -3.233, 11.39], [-6.933, -11.348, 11.394], [-3.514, -7.289, 11.372], [-3.475, -3.24, 11.366], [-3.487, -11.345, 11.409], [-5.296, -6.241, 12.177], [-5.182, -2.197, 11.993], [-5.201, -10.294, 12.17], [-1.774, -7.368, 12.521], [-1.733, -3.197, 12.549], [-1.728, -11.319, 12.556], [-4.041, -4.188, 13.125], [-3.963, -0.106, 13.202], [-4.091, -8.203, 13.141], [-3.465, -6.249, 13.035], [-3.358, -2.13, 13.164], [-3.424, -10.22, 13.157], [-6.448, -4.153, 13.226], [-6.358, -0.119, 13.136], [-6.505, -8.216, 13.147], [-0.105, -6.238, 13.248], [0.019, -2.137, 13.085], [-0.033, -10.271, 13.152], [-1.805, -5.276, 13.52], [-1.617, -1.144, 13.659], [-1.71, -9.358, 13.828], [-5.606, -6.822, 14.901], [-10.286, -5.969, 15.18], [-7.458, -5.028, 15.372], [-5.468, -9.727, 14.76], [-3.414, -8.484, 15.344], [-8.111, -7.344, 14.999], [-7.511, -11.245, 15.003], [-5.254, -12.114, 15.29], [-9.971, -10.984, 15.098], [-7.33, -14.773, 15.15], [-5.098, -14.328, 14.385], [-10.056, -13.375, 15.38], [-5.156, -16.494, 15.322], [-9.643, -15.679, 15.022], [-7.252, -6.551, 17.178], [-4.831, -5.703, 17.18], [-9.282, -4.718, 17.134], [-7.963, -9.17, 16.783], [-5.353, -8.24, 17.01], [-9.7, -7.265, 17.21], [-8.456, -11.739, 17.132], [-5.982, -10.726, 17.115], [-10.387, -9.934, 17.223], [-8.765, -14.349, 17.148], [-6.384, -13.378, 17.076], [-3.945, -12.408, 17.274], [-6.72, -15.968, 17.226], [-4.29, -15.018, 17.06], [-8.841, -6.142, 19.122], [-6.356, -5.271, 19.122], [-3.872, -4.4, 19.122], [-9.338, -8.753, 19.122], [-6.853, -7.883, 19.122], [-4.369, -7.012, 19.122], [-9.834, -11.365, 19.122], [-7.35, -10.495, 19.122], [-4.866, -9.624, 19.122], [-10.331, -13.977, 19.122], [-7.847, -13.106, 19.122], [-5.362, -12.236, 19.122], [-8.344, -15.718, 19.122], [-5.859, -14.848, 19.122], [-5.859, -6.722, 21.178], [-10.331, -5.851, 21.178], [-7.847, -4.981, 21.178], [-6.356, -9.334, 21.178], [-3.872, -8.463, 21.178], [-8.344, -7.593, 21.178], [-6.853, -11.946, 21.178], [-4.369, -11.075, 21.178], [-8.841, -10.204, 21.178], [-7.35, -14.558, 21.178], [-4.866, -13.687, 21.178], [-9.338, -12.816, 21.178], [-5.362, -16.299, 21.178], [-9.834, -15.428, 21.178]]}, "notes_on_the_results": {"warnings": ["The first layer's atoms have moved sideways against one another by 0.7 Å in rms, so that layer has turned or rearranged under the rest of the film, and the results are for that structure. In PET-MAD this placing takes 2.97 J/m² to part, against a median of 2.95 for all 16."]}, "run_times": ["search of a film's placings with PET-MAD (146 atoms): 158 s on 16 vCPUs (AMD EPYC).", "r²SCAN+rVV10 relaxation of a slab, 5 runs (56 to 146 atoms): 52 to 1,091 s each on 16 vCPUs (AMD EPYC, Intel Xeon)."]}